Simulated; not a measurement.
{"formula": "CaYPd2In4", "space_group": "Amm2", "property": "plasma frequency and Fermi velocity", "method": {"name": "r²SCAN", "program": "The DFT code and BoltzTraP2 26.3.1", "known_error": "In our tests on 28 metals, its plasma frequencies missed the measured ones by 13% in the median and were mostly too high, most of all in the magnets Fe and FeSn, at 1.7 and 2.6 times the measured."}, "notes": ["BoltzTraP2 interpolated the bands from 3640 irreducible k-points. The sums over the Fermi surface are at 300 K, without spin–orbit coupling. The plasma frequency is Drude's, unscreened. All electrons are taken to have one mean free path λ, which isn't calculated. Correlations that make electrons heavier are left out."], "values": {"plasma_frequency_eV": 4.22, "rms_fermi_velocity_1e5_m_per_s": 6.02, "resistivity_times_mean_free_path_1e-16_ohm_m2": 17.6, "lowest_plasma_frequency_eV": 3.96, "highest_plasma_frequency_eV": 4.55, "resistivity_times_mean_free_path_along_best_axis_1e-16_ohm_m2": 15.4, "resistivity_times_mean_free_path_along_worst_axis_1e-16_ohm_m2": 20.0}, "structure": {"cell": {"a": 7.611, "b": 4.473, "c": 10.506}, "sites": [["Ca", "2a", 0, 0, 0], ["Y", "2b", 0.5, 0, 0.1405], ["Pd", "2a", 0, 0, 0.2821], ["Pd", "2b", 0.5, 0, 0.8577], ["In", "4c", 0.1995, 0, 0.7112], ["In", "4c", 0.3014, 0, 0.4288]], "relaxed_in": "r²SCAN", "starting_structure": "a calculated one from the Open Quantum Materials Database"}, "ground_state": {"method": "r²SCAN", "program": "dft", "energy_above_hull_meV_per_atom": 12, "magnetic_order": "none"}, "notes_on_the_results": {"notes": ["The plasma frequency is 4.55 eV along b, 4.15 along c and 3.96 along a, with a root mean square of 4.22. On their own k-mesh, these sums have 0.42 states per eV and atom at the Fermi level.", "The resistivity times λ is 15.4 × 10⁻¹⁶ Ω m² along b, 18.0 along c and 20.0 along a, with a harmonic mean of 17.6."]}, "run_times": {"this_property": ["r²SCAN single point with band energies (8 atoms, 240 k-points, bands at 90 k-points): 36 s on 4 vCPUs (AMD EPYC).", "r²SCAN single point with band energies, 9 runs (8 atoms, 240 k-points): from 20 s (bands at 228 k-points) to 56 s (bands at 1,820 k-points) on 16 vCPUs (AMD EPYC), summing to 4.9 min.", "BoltzTraP2, band interpolation and Boltzmann transport, 4 runs (8 atoms, 5 bands): from 5 s (90 irreducible k-points) to 15 s (1,400 irreducible k-points) on 4 vCPUs (AMD EPYC), summing to 32 s.", "BoltzTraP2, band interpolation and Boltzmann transport (8 atoms, 5 bands, 3,640 irreducible k-points): 52 s on 32 vCPUs (AMD EPYC).", "Together these used 1.9 vCPU-hours."]}}